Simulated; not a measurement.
{"step": "CCCC* → 2 C2*", "face": "CoSi₂(111)", "about": "Part of a survey of atoms and small clusters of C, B, Si and P, some with N or O, which a precursor or co-reactant might leave in the thermal atomic layer deposition of CoSi2 on itself. The slab was cut from the crystal at rev-vdW-DF2's lattice (a = 5.349 Å), and is 10.7 Å thick, with its lowest 50% of atoms held and Si outermost. In rev-vdW-DF2 it had the lowest surface energy of 18 endings of 9 low-index faces that aren't polar, each in its smallest cell, at chemical potentials midway between those of the film's equilibria with its two neighbouring solids. In rev-vdW-DF2's tests of this slab with Cl, CO and an adatom, a finer k-mesh than the energies' moved an energy of adsorption by up to 0.02 eV (1.6%), a wider cell (where the site was the same) by 0.01 eV (1.2%), and more held layers by 0.09 eV (7.5%), where the percentages are of those energies' mean size.", "method": "Plane-wave PAW DFT in our DFT code. rev-vdW-DF2 made the structures and vibrations, from starts that learned potentials proposed, and r²SCAN+rVV10, optB88-vdW and RPBE are single points on those structures. optB88-vdW is close kin to rev-vdW-DF2, so their agreement shows little, and RPBE has no dispersion, so it binds large fragments too weakly. A star marks what is adsorbed. Each fragment is alone in its cell on a clean face, where a film that grows is crowded and rough. Energies are electronic, with no zero-point energy unless they say so. The slab is Co36Si72, with its lowest 54 atoms held, in a cell of 1.12 nm² by 25 Å, with a dipole correction. Its k-mesh is 2×2 shifted for structures and 3×3 shifted for energies, which are extrapolated from a Gaussian smearing of 0.2 eV. Each energy had a search for lower electronic states. rev-vdW-DF2's also tested for a magnet, and the other methods have spin only where it found one. Wavenumbers are with the slab held still, so by the reduced mass the stretch of a bond to one of its atoms is too low, by up to about half where that atom is much the lighter. Reactants and products are each at their lowest found, and apart, from runs that aren't among those timed here. Atoms count as bonded within 1.22 times the sum of their covalent radii plus 0.1 Å, and hollows of different stacking aren't told apart.", "search": "The learned potential PET-MAD began 18 scans and 40 guesses with the bonds half made, and refined the lowest, which it also tried at 24 other places. Another learned potential climbed from 32 copies of the lowest tops. DFT tried 1 of the lowest paths, and a lower one may exist. Moves between sites and conformers are taken to be faster than the step. One calculator jumped between all these structures, which is the likely cause of any warning on its trajectory's energy.", "known_errors": ["Against 15 barriers of small molecules on Ru, Rh, Ir and NiAl, derived from measurements (three are those of functionals that match molecular beams, one of them RPBE), the mean absolute error was 0.41 eV (46% of the mean size) in rev-vdW-DF2, 0.50 (55%) in r²SCAN+rVV10, 0.35 (39%) in optB88-vdW and 0.16 (18%) in RPBE. On average rev-vdW-DF2 put the 7 from the gas 0.56 eV (77%) too low, the 5 splittings on the surface 0.29 eV (31%) too low and the 3 recombinations 0.28 eV (22%) too high. In rev-vdW-DF2, 29 differences between them of over 0.2 eV (0.87 on average) were 58% off, and 86% had the right sign. So rev-vdW-DF2 missed our pass mark (0.2 eV and 25%, with differences under 50% off and 85% right in sign). RPBE met it. Trends between faces are barely tested. No measured case had a halogen, a precursor or a large ligand, or was on Mo or a silicide.", "No measured case had B, Si, P, a bare cluster or a C–C scission, and the error in an energy of formation grows with each atom.", "A random 162 steps were searched again on PET-MAD alone, about three times as hard and from another seed. In rev-vdW-DF2 its top was over 0.1 eV lower (about 14% of a typical barrier) in 24, and that much higher in 11. Only 10 of the lower ones were converged saddles that lead to the products, and those were at most 0.5 eV lower.", "As a test of the program alone, VASP made r²SCAN+rVV10 single points on the same structures for 1099 steps of smaller fragments without spin. Its barriers differed from our DFT code's by a mean 0.004 eV (0.6% of their mean size), and by at most 0.03."], "outcome": "The top is a saddle that was converged on DFT's forces, with a negative curvature along its mode. DFT relaxations from its two sides gave the structures before and after it. Those could stop at 0.05 eV/Å, so either may be a shelf and no true minimum.", "top_above_the_reactants_eV": {"rev-vdW-DF2": 0.71, "r²SCAN+rVV10": 0.83, "optB88-vdW": 0.56, "RPBE": 0.6, "range": "0.27 eV, 40% of their mean size (0.27 eV without RPBE)"}, "reaction_energy_eV": {"rev-vdW-DF2": 0.36, "r²SCAN+rVV10": 0.26, "optB88-vdW": 0.2, "RPBE": 0.21, "range": "0.16 eV, 62% of their mean size (0.16 eV without RPBE)", "signs": "agree"}, "rates": {"about": "By transition-state theory, at kT/h over the highest in free energy of the top and the two sides, with no tunnelling, diffusion or count of equivalent paths. Where two fragments meet, a constant is per site, and is to be multiplied by both coverages. The adsorbate's atoms vibrate harmonically on a rigid slab, with imaginary modes and those under 50 cm⁻¹ raised to that, which understates the entropy of what is loosely bound.", "°C": [200, 300, 400], "forward": {"rev-vdW-DF2_zero_point_change_to_the_top_eV": -0.07, "rev-vdW-DF2_prefactor_over_the_top_at_300_°C_per_s": "2.3e+13", "log10_rate_constant_per_s": {"rev-vdW-DF2": [6.4, 7.7, 8.6], "r²SCAN+rVV10": [5.1, 6.6, 7.7], "optB88-vdW": [8.0, 9.0, 9.7], "RPBE": [7.6, 8.7, 9.4], "range": [2.9, 2.4, 2.0], "range_without_RPBE": [2.9, 2.4, 2.0]}}, "backward": {"rev-vdW-DF2_zero_point_change_to_the_top_eV": -0.02, "rev-vdW-DF2_prefactor_over_the_top_at_300_°C_per_s": "3.0e+12", "log10_rate_constant_per_s": {"rev-vdW-DF2": [8.9, 9.5, 10.0], "r²SCAN+rVV10": [6.6, 7.7, 8.4], "optB88-vdW": [8.8, 9.5, 9.9], "RPBE": [8.6, 9.3, 9.7], "range": [2.3, 1.8, 1.6], "range_without_RPBE": [2.3, 1.8, 1.6]}}}, "in_rev-vdW-DF2": {"apart": {"CCCC*": "C to 1 Co and 2 Si; C to 1 Co and 1 Si (×2); C to 2 Co and 2 Si", "C2*": "C to 1 Co and 1 Si (×2)"}, "along_the_path": {"before": {"eV_against_the_top_on_the_structures_mesh": -0.56, "parting_C2–C3_Å": 1.51, "bonded": "C to 1 Co and 1 Si; C to 1 Si; C to 1 Co and 2 Si (×2)"}, "top": {"eV_against_the_top_on_the_structures_mesh": 0.0, "parting_C2–C3_Å": 2.16, "bonded": "C to 1 Co and 1 Si (×2); C to 1 Co and 2 Si (×2)"}, "after": {"eV_against_the_top_on_the_structures_mesh": -0.23, "parting_C2–C3_Å": 2.93, "bonded": "C to 1 Co and 1 Si (×3); C to 1 Co and 2 Si"}}, "at_the_top": {"bonds_to_the_slab_Å": {"C1–Si(s)": [1.83], "C1–Co(s)": [2.02], "C2–Si(s)": [1.87], "C2–Co(s)": [2.26], "C3–Si(s)": [1.88, 2.42], "C3–Co(s)": [2.0], "C4–Si(s)": [1.92, 1.92], "C4–Co(s)": [2.05]}, "own_bonds_Å": {"C1–C2": 1.29, "C3–C4": 1.38}, "bader_charge_e": -3.71, "bader_charges_e": {"C1": -0.83, "C2": -0.81, "C3": -0.79, "C4": -1.27}, "work_function_eV": {"clean": 5.15, "with_it": 5.09}, "d_band_centre_of_the_bonded_atoms_when_clean_eV": -1.26, "largest_move_of_a_slab_atom_Å": 1.07, "wavenumbers_cm-1": "319i 272 323 378 404 435 475 528 597 654 1265 1644", "structure_Å": "C1 0.00 0.00 1.19; C2 0.95 -0.87 1.27; C3 3.01 -0.25 1.09; C4 3.60 -1.49 1.13; Co(s) -0.35 -0.91 -0.58; Si(s) -0.45 1.47 0.19; Si(s) 1.93 -2.40 0.83; Co(s) 3.17 -0.91 -0.79; Si(s) 3.20 1.35 0.12; Si(s) 5.17 -1.99 0.13"}}, "notes_on_the_results": {"doubts": ["CCCC* moves an atom of the slab by 1.12 Å, so it doesn't simply lie on the face as that was cut.", "The top moves an atom of the slab by 1.07 Å, so it doesn't simply lie on the face as that was cut."]}, "run_times": ["a search for a fragment's poses with the learned potential PET-MAD (112 atoms): 618 s on 16 vCPUs (Intel Xeon).", "a search for a step's saddles with the learned potential PET-MAD (112 atoms): 442 s on 16 vCPUs (AMD EPYC).", "rev-vdW-DF2 search for a saddle and its ends in our DFT code, with the learned potential PET-MAD choosing the steps (112 atoms): 437 s on 16 vCPUs (AMD EPYC).", "rev-vdW-DF2 relaxation of a slab in our DFT code (108 atoms): 32 s on 16 vCPUs (AMD EPYC).", "rev-vdW-DF2 single point on a slab in our DFT code, with a search for lower electronic states, 3 runs (108 to 112 atoms): 21 to 331 s each on 16 vCPUs (AMD EPYC).", "r²SCAN+rVV10 single point on a slab in our DFT code, with a search for lower electronic states, 2 runs (108 to 112 atoms): 135 to 169 s each on 16 vCPUs (AMD EPYC).", "optB88-vdW single point on a slab in our DFT code, with a search for lower electronic states, 2 runs (108 to 112 atoms): 38 to 55 s each on 16 vCPUs (AMD EPYC).", "RPBE single point on a slab in our DFT code, with a search for lower electronic states, 2 runs (108 to 112 atoms): 31 to 38 s each on 16 vCPUs (AMD EPYC).", "searches for saddles and their ends with a learned potential, and not DFT (112 atoms): 16 s on one shared H100.", "rev-vdW-DF2 force constants of an adsorbate by finite differences in our DFT code (112 atoms): 395 s on 16 vCPUs (AMD EPYC)."]}